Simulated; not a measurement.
{"formula": "MgAl2S4", "space_group": "Pnma", "property": "point defect", "of": {"defect": "S vacancy", "site": ["S", "8d", 0.158, 0.5048, 0.2396]}, "method": {"name": "HSE06 supercell at one k-point, with the atoms held where r²SCAN left them after a search in PBEsol, and corrected for its size", "program": "VASP 6.6.1, with our DFT code for the band gap and the permittivities, and pydefect 0.10.1 for the correction", "known_error": "Seven anion vacancies' levels were 0.5 eV from measured ones on average."}, "notes": ["Only the nearest neighbours are listed, so longer bonds may be left out.", "The remaining notes are on the crystal's structure and ground state.", "The gap in r²SCAN is typically 20 to 30% too narrow, by our tests."], "caution": "Some of these results are doubtful; see the notes after them.", "structure": {"cell": {"a": 12.549, "b": 7.234, "c": 5.925}, "sites": [["Mg", "4c", 0.2347, 0.25, 0.4979], ["Al", "4a", 0, 0, 0], ["Al", "4c", 0.4149, 0.25, 0.91], ["S", "4c", 0.0739, 0.25, 0.7711], ["S", "4c", 0.4158, 0.25, 0.2868], ["S", "8d", 0.158, 0.5048, 0.2396]], "relaxed_in": "r²SCAN", "starting_structure": "a measured one from the Crystallography Open Database"}, "values": {"host_band_gap_eV": 4.06, "stable_charges": [2, 0, -1], "transition_levels": [{"charges": "+2/0", "above_valence_band_eV": 2.37, "below_conduction_band_eV": 1.69}, {"charges": "0/-1", "above_valence_band_eV": 3.89, "below_conduction_band_eV": 0.18}]}, "ground_state": {"method": "r²SCAN", "program": "our DFT code", "energy_above_hull_meV_per_atom": 0, "magnetic_order": "none"}, "notes_on_the_results": {"notes": ["Charges from +2 to −2 were calculated, in a supercell of 112 atoms whose images lie 13.9 Å apart. There, at one mean-value k-point, away from Γ, VASP relaxed 16 defect structures with PBEsol, and then, with r²SCAN, the best at each charge that the defect held. A relaxation stops, often at its first step in the second functional, once it is predicted to gain under 4 meV more in the first or 8 meV in the second, and that gain is counted. One that runs out of steps may have up to 50 meV left. The size correction (after Kumagai and Oba) uses a static permittivity of 9.3 to 10.1 by axis. Of three sites it is on the one that is lowest at a charge of +2, by 0.77 and 1.08 eV in PBEsol. Its other charges were started only there, and on another site its levels may differ.", "VASP then ran HSE06 on five of the defect's structures and on the perfect cell, with the atoms held. Those are the states that were stable in r²SCAN or might become so, and the hybrid hasn't tested any other charge. The valence-band top is the perfect cell's highest level, moved by r²SCAN's step from its k-point to the true top, and the gap of 4.1 eV is HSE06's by our DFT code.", "As the Fermi level rises through the gap, the defect's charge goes from +2 to 0, then −1. (+2/0) lies 2.37 eV above the valence-band top and 1.69 eV below the conduction-band bottom. It takes more than one electron at once (negative U), and there the charge +1 lies 0.12 eV higher. (0/−1) lies 3.89 eV above the valence-band top and 0.18 eV below the conduction-band bottom.", "Counting from the valence-band top, the study from r²SCAN's energies, in the same gap, has (+2/0) at 2.37 eV; (0/−1) at 3.88 eV.", "At a charge of +2, one Al atom nearby moves 1.2 Å away from the site, and then has 4 S at 2.20 to 2.38 Å. At a charge of 0, its 2 nearest Al (at first 2.24 to 2.44 Å away) move by up to 0.2 Å outwards and 0.5 Å inwards, and its 2 nearest Mg (at first 2.58 to 2.65 Å away) move about 0.05 Å outwards. At a charge of −1, with one unpaired electron and 39% of the atoms' spin on one Al, its 2 nearest Al (at first 2.24 to 2.44 Å away) move by up to 0.1 Å outwards and 0.6 Å inwards, and its 2 nearest Mg (at first 2.58 to 2.65 Å away) move by up to 0.1 Å outwards and 0.2 Å inwards.", "HSE06 often makes so wide a gap too narrow, by a few tenths of an eV or, in the widest, by over 2 eV, so levels may lie further from one edge or both than is given, and one just inside the true gap may be missed.", "The remaining notes are on the crystal's structure and ground state.", "Only estimates put some other structures of this formula higher, so one may still be lower. They rest on stored DFT results in ABINIT's r²SCAN, shifted by a fit to the scale of our DFT code's r²SCAN. Only the shift depends on structures that a learned potential relaxed."]}, "run_times": {"this_property": ["Our DFT code, r²SCAN single point (28 atoms, 16 k-points): 13 s on 4 vCPUs (AMD EPYC).", "Our DFT code, HSE06 single point with band energies (28 atoms, 18 k-points, bands at 4 k-points): 3.2 min on 16 vCPUs (AMD EPYC).", "Our DFT code, r²SCAN single point with band energies (28 atoms, 40 k-points, bands at 4 k-points): 18 s on 4 vCPUs (AMD EPYC).", "Our DFT code, r²SCAN DFPT Γ-point phonons, permittivity and Born charges with their ground state (28 atoms, 16 k-points, further k-points of its own for the field's response): 67 s on 16 vCPUs (AMD EPYC).", "pydefect, finite-size charge corrections, 20 runs: 1 to 4 s each on 4 vCPUs, summing to 46 s.", "Its runs, timed or not, include those on the perfect crystal, and the semilocal search for the defect's structures."]}}